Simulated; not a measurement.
{"material": "amorphous SiO₂/largely crystalline HfO₂ with an oxide layer of 75% Cs and 25% Pb", "family": "dipole layers between amorphous silica and largely crystalline hafnia", "design": {"dopant": "Cs", "codopant": "Pb", "share": 25}, "added_cations_1e14_per_cm2": {"Cs": 5.44, "Pb": 1.81}, "method": "Learned potentials made this structure. NEP89 quenched the two films, and PET-MAD relaxed them, and then, with every mass set to 25 u, melted the middle of the stack at 5000 K, held it at 3200 K for 4.5 ps, cooled it to 1400 K in 9 ps and then to 100 K, and relaxed it. r²SCAN at 500 eV (PAW, Γ point, dipole correction) then relaxed it for up to 12 steps, towards 0.12 eV/Å. Atoms tagged 0 stayed where the potentials put them, and those tagged 2 moved as one body. The undoped stacks' and crystalline oxides' values were calculated beforehand in the DFT code, with the same PAW files. A threshold shift is the vacuum step of a blank, which is the same stack with a layer of HfO₂, less this stack's.", "check_against_measurements": "This method missed its check: for six elements, differences between mean shifts were 0.32 V off, where 0.25 was allowed and predicting no change gives 0.44. That supports a large change's direction, and not its size. The other quantities are unchecked. No measured shift was compared for Cs. No measured shift was compared for Pb.", "limits": "There is no silicon channel, gate metal or fixed charge, and the layer was put at the interface by hand. The potentials have no explicit long-range electrostatics. PET-MAD's energies favour large dipoles more than r²SCAN's do, so it probably exaggerates differences between layers. The slab's free faces can set its gap. The melt's height is fixed by an assumed volume for each oxide, which the added thickness mostly repeats.", "note": "This is one small glass. Its step scatters from glass to glass by 0.6 to 1.2 V, depending on the layer, so only the mean of many is a prediction. A state's shares are as the DFT code divides it among the atoms, and another division would give other shares.", "zero_of_the_shifts": "The blank only adds HfO₂ to HfO₂, which should shift nothing, yet its vacuum step lies 0.26 ± 0.05 V from that of the stack with no layer, for an unknown cause. So the zero of these shifts is unsure by about that much, and those from the blank were mostly more negative than the measured ones.", "threshold_shift_of_all_cells_V": {"mean": -2.036, "standard_error": 0.105, "cells": 127, "mean_from_the_stack_with_no_layer": -1.767}, "r2SCAN": {"vacuum_step_hafnia_less_silica_eV": 0.914, "slab_gap_eV": 3.165, "highest_filled_state_shares": {"O": 0.94, "Si": 0.0, "Hf": 0.04, "Cs": 0.01, "Pb": 0.0}, "lowest_empty_state_shares": {"O": 0.42, "Si": 0.07, "Hf": 0.03, "Cs": 0.17, "Pb": 0.31}, "threshold_shift_V": -2.253, "largest_force_left_eV_per_angstrom": 0.103, "dopants": {"Cs": {"effective_coordination_number": 4.52, "oxygen_bond_angstrom": 3.009, "share_of_its_oxygens_on_Si": 0.55, "share_of_its_oxygens_on_Hf": 0.55}, "Pb": {"effective_coordination_number": 3.88, "oxygen_bond_angstrom": 2.368, "share_of_its_oxygens_on_Si": 0.67, "share_of_its_oxygens_on_Hf": 0.44}}, "Si_O_Si_bridges": 44, "oxygens_on_one_Si": 8, "O_O_bonds": 0}, "structure_from_the_learned_potentials": {"cell_angstrom": [10.5, 10.5, 31.0], "elements": "O Si O O O O Si O O O Si O O O Si O O Si O Si O Si O O O Si O Si Si O Si Si O O O O Si O O O O O Si O O O O O Si Si Si Si O O O O O O O O Si O O Si Si Si O O Si O Si O Hf O O O Hf Hf Hf O O O Hf Hf O O O Hf Hf O O Hf O O O O Hf O O Hf Hf Hf O O O O O O Hf O Hf O O O O O Hf O Hf Hf O Hf O Hf O O O O O O Hf O Hf O O O O O Hf Hf O O O O Cs O Cs Pb Cs Pb Cs O Cs O O Cs O", "tags": "1010111101100101101110101000101111011100001000010010101001000001011011002222222111221221121211111221122211222111212121212121212122112212121112111111111111111", "positions_angstrom": [[5.427, 2.847, 18.069], [9.276, 6.598, 9.168], [0.262, 10.099, 12.637], [2.996, 5.014, 5.451], [3.961, 1.928, 13.234], [7.864, 0.665, 11.472], [9.233, 5.733, 12.18], [9.364, 1.825, 13.192], [1.563, 6.036, 7.182], [8.92, 6.347, 10.697], [0.296, 1.184, 12.578], [9.256, 2.443, 7.735], [2.486, 1.594, 9.175], [7.554, 4.161, 16.944], [8.118, 1.306, 7.624], [5.543, 1.743, 11.063], [2.687, 6.186, 11.916], [5.619, 5.34, 8.722], [4.401, 7.371, 10.106], [4.525, 9.003, 10.379], [6.614, 1.818, 13.486], [3.418, 9.474, 7.705], [2.332, 4.146, 13.517], [8.483, 7.932, 8.649], [2.895, 2.542, 15.609], [4.455, 5.193, 6.154], [5.246, 6.572, 5.791], [1.819, 4.564, 6.518], [6.394, 4.193, 18.01], [4.248, 5.209, 7.811], [2.689, 2.621, 14.052], [1.505, 2.624, 10.028], [3.98, 8.72, 11.957], [5.974, 9.747, 10.352], [0.328, 7.123, 9.114], [5.369, 6.485, 12.452], [7.968, 0.979, 13.088], [2.313, 3.736, 10.934], [0.644, 3.569, 9.022], [4.739, 2.2, 7.868], [10.146, 8.079, 6.74], [4.772, 8.794, 7.129], [6.19, 5.158, 11.892], [6.522, 4.073, 8.202], [7.016, 1.912, 6.59], [3.622, 9.763, 9.307], [6.17, 6.789, 8.249], [7.969, 10.101, 13.892], [5.922, 2.996, 7.112], [5.887, 7.631, 6.876], [6.654, 0.744, 10.398], [8.675, 8.676, 7.224], [1.393, 1.722, 13.647], [8.685, 10.321, 7.272], [0.597, 1.777, 11.077], [0.257, 4.085, 6.415], [2.465, 3.141, 7.039], [9.366, 6.816, 13.332], [2.119, 8.528, 7.558], [7.323, 1.287, 9.039], [10.026, 3.853, 7.868], [3.101, 0.407, 6.972], [5.366, 3.873, 5.852], [4.033, 7.057, 11.684], [0.922, 7.451, 7.621], [5.365, 2.356, 12.565], [5.379, 3.948, 12.567], [9.201, 5.213, 8.269], [1.841, 4.775, 12.096], [5.826, 5.159, 10.317], [3.167, 1.871, 7.72], [7.318, 8.254, 6.386], [9.742, 2.437, 24.02], [8.387, 9.44, 25.48], [3.136, 5.936, 25.49], [8.386, 5.936, 25.482], [9.754, 5.935, 24.013], [7.085, 4.184, 25.119], [9.754, 9.438, 24.011], [1.495, 0.448, 19.8], [4.214, 0.724, 19.866], [9.504, 7.686, 19.904], [1.84, 7.686, 25.12], [7.092, 7.687, 25.111], [0.935, 2.595, 18.065], [8.328, 0.7, 23.53], [5.937, 2.439, 25.548], [0.288, 2.348, 19.931], [8.053, 7.692, 21.376], [3.078, 4.179, 23.539], [9.683, 4.22, 19.932], [1.832, 0.688, 25.127], [6.996, 5.865, 21.588], [5.53, 5.596, 18.079], [6.751, 7.624, 19.792], [4.239, 7.653, 19.908], [5.559, 9.46, 19.808], [0.684, 2.437, 25.549], [5.607, 4.184, 23.735], [5.467, 2.362, 20.182], [2.861, 4.258, 21.417], [4.502, 5.937, 24.017], [0.358, 4.184, 23.737], [5.946, 5.942, 25.54], [1.681, 9.417, 21.808], [9.492, 2.414, 21.82], [3.091, 7.689, 23.536], [5.606, 0.691, 23.735], [4.49, 2.438, 24.026], [9.481, 9.457, 21.894], [2.886, 0.654, 21.383], [4.206, 9.453, 21.819], [5.948, 9.435, 25.541], [9.502, 0.646, 19.826], [5.617, 7.688, 23.723], [1.688, 6.01, 21.819], [7.085, 0.69, 25.119], [6.963, 2.486, 21.596], [4.502, 9.438, 24.019], [0.294, 9.405, 20.372], [3.128, 2.44, 25.508], [2.912, 7.74, 21.44], [8.329, 4.178, 23.531], [8.211, 4.145, 21.372], [0.695, 5.94, 25.544], [1.492, 7.746, 19.83], [3.136, 9.44, 25.491], [4.209, 2.382, 21.889], [0.358, 0.691, 23.736], [3.077, 0.7, 23.541], [5.515, 5.996, 20.179], [4.232, 5.979, 21.874], [1.834, 4.184, 25.126], [8.379, 2.439, 25.499], [1.745, 4.683, 19.691], [0.369, 7.687, 23.727], [5.558, 9.359, 17.876], [8.342, 7.689, 23.526], [8.088, 0.711, 21.359], [0.335, 5.998, 20.347], [7.006, 9.45, 21.485], [0.694, 9.434, 25.543], [6.903, 4.161, 19.642], [9.491, 5.926, 21.893], [9.918, 4.069, 15.492], [4.318, 4.17, 20.058], [3.39, 7.455, 17.343], [9.032, 8.813, 12.182], [7.825, 7.337, 17.189], [2.889, 3.707, 17.74], [7.582, 1.031, 17.097], [6.75, 0.76, 19.768], [1.416, 0.281, 16.694], [7.755, 4.948, 12.331], [0.189, 4.915, 12.092], [5.119, 9.757, 14.638], [1.746, 2.501, 21.316]]}, "structure_after_r2SCAN": {"cell_angstrom": [10.5, 10.5, 31.0], "elements": "O Si O O O O Si O O O Si O O O Si O O Si O Si O Si O O O Si O Si Si O Si Si O O O O Si O O O O O Si O O O O O Si Si Si Si O O O O O O O O Si O O Si Si Si O O Si O Si O Hf O O O Hf Hf Hf O O O Hf Hf O O O Hf Hf O O Hf O O O O Hf O O Hf Hf Hf O O O O O O Hf O Hf O O O O O Hf O Hf Hf O Hf O Hf O O O O O O Hf O Hf O O O O O Hf Hf O O O O Cs O Cs Pb Cs Pb Cs O Cs O O Cs O", "tags": "1010111101100101101110101000101111011100001000010010101001000001011011002222222111221221121211111221122211222111212121212121212122112212121112111111111111111", "positions_angstrom": [[5.303, 2.774, 17.856], [9.276, 6.598, 9.168], [0.183, 10.065, 12.475], [2.996, 5.014, 5.451], [3.922, 1.904, 13.081], [7.847, 0.628, 11.463], [9.246, 5.71, 12.17], [9.351, 1.813, 13.141], [1.563, 6.036, 7.182], [8.924, 6.344, 10.689], [0.262, 1.146, 12.522], [9.256, 2.443, 7.735], [2.486, 1.594, 9.175], [7.43, 4.096, 16.747], [8.118, 1.306, 7.624], [5.553, 1.759, 11.002], [2.702, 6.176, 11.928], [5.619, 5.34, 8.722], [4.389, 7.369, 10.096], [4.52, 8.999, 10.383], [6.597, 1.833, 13.426], [3.418, 9.474, 7.705], [2.31, 4.096, 13.481], [8.483, 7.932, 8.649], [2.983, 2.463, 15.501], [4.455, 5.193, 6.154], [5.246, 6.572, 5.791], [1.819, 4.564, 6.518], [6.251, 4.126, 17.796], [4.248, 5.209, 7.811], [2.68, 2.551, 13.979], [1.505, 2.624, 10.03], [3.988, 8.717, 11.954], [5.968, 9.736, 10.316], [0.328, 7.123, 9.114], [5.386, 6.492, 12.437], [7.951, 0.981, 13.073], [2.333, 3.745, 10.893], [0.644, 3.569, 9.022], [4.739, 2.2, 7.868], [10.146, 8.079, 6.74], [4.772, 8.794, 7.129], [6.194, 5.156, 11.888], [6.522, 4.073, 8.202], [7.016, 1.912, 6.59], [3.622, 9.763, 9.307], [6.17, 6.789, 8.249], [7.948, 10.122, 13.905], [5.922, 2.996, 7.112], [5.887, 7.631, 6.876], [6.65, 0.731, 10.391], [8.675, 8.676, 7.224], [1.391, 1.656, 13.552], [8.685, 10.321, 7.272], [0.56, 1.788, 11.032], [0.257, 4.085, 6.415], [2.465, 3.141, 7.039], [9.388, 6.775, 13.33], [2.119, 8.528, 7.558], [7.323, 1.287, 9.039], [10.026, 3.853, 7.868], [3.101, 0.407, 6.972], [5.366, 3.873, 5.852], [4.04, 7.055, 11.686], [0.922, 7.451, 7.621], [5.346, 2.358, 12.508], [5.362, 3.952, 12.532], [9.201, 5.213, 8.269], [1.848, 4.756, 12.079], [5.821, 5.164, 10.308], [3.167, 1.871, 7.72], [7.318, 8.254, 6.386], [9.55, 2.405, 23.8], [8.195, 9.408, 25.261], [2.945, 5.904, 25.271], [8.195, 5.904, 25.262], [9.563, 5.903, 23.794], [6.894, 4.152, 24.9], [9.563, 9.406, 23.792], [1.28, 0.444, 19.676], [3.989, 0.7, 19.626], [9.311, 7.656, 19.684], [1.648, 7.654, 24.901], [6.9, 7.655, 24.892], [0.838, 2.563, 17.926], [8.137, 0.668, 23.31], [5.745, 2.406, 25.329], [0.092, 2.281, 19.756], [7.864, 7.645, 21.165], [2.887, 4.147, 23.32], [9.538, 4.184, 19.732], [1.64, 0.656, 24.908], [6.8, 5.821, 21.364], [5.382, 5.528, 17.836], [6.562, 7.585, 19.563], [4.044, 7.592, 19.665], [5.355, 9.395, 19.627], [0.493, 2.405, 25.33], [5.416, 4.152, 23.516], [5.289, 2.31, 19.964], [2.677, 4.259, 21.206], [4.311, 5.905, 23.798], [0.167, 4.152, 23.517], [5.755, 5.91, 25.32], [1.495, 9.371, 21.61], [9.304, 2.366, 21.595], [2.899, 7.657, 23.316], [5.415, 0.659, 23.516], [4.298, 2.406, 23.807], [9.273, 9.414, 21.679], [2.703, 0.639, 21.194], [4.024, 9.423, 21.559], [5.756, 9.403, 25.322], [9.291, 0.594, 19.613], [5.426, 7.656, 23.504], [1.486, 5.99, 21.621], [6.894, 0.657, 24.899], [6.78, 2.454, 21.368], [4.31, 9.406, 23.8], [0.098, 9.364, 20.192], [2.936, 2.408, 25.289], [2.722, 7.706, 21.216], [8.137, 4.146, 23.312], [8.038, 4.112, 21.159], [0.503, 5.908, 25.324], [1.308, 7.739, 19.61], [2.944, 9.408, 25.272], [4.027, 2.345, 21.661], [0.167, 0.659, 23.517], [2.886, 0.668, 23.321], [5.341, 5.949, 19.953], [4.049, 5.942, 21.633], [1.642, 4.152, 24.907], [8.187, 2.406, 25.28], [1.62, 4.78, 19.439], [0.177, 7.655, 23.507], [5.297, 9.332, 17.672], [8.15, 7.657, 23.307], [7.887, 0.663, 21.159], [0.151, 5.99, 20.136], [6.804, 9.394, 21.274], [0.503, 9.402, 25.323], [6.74, 4.13, 19.424], [9.292, 5.903, 21.666], [9.918, 3.915, 15.576], [4.123, 4.114, 19.809], [3.278, 7.249, 17.06], [8.929, 8.777, 12.241], [7.636, 7.285, 16.963], [2.747, 3.779, 17.654], [7.662, 1.014, 17.044], [6.542, 0.692, 19.572], [2.327, 0.227, 17.14], [7.758, 4.936, 12.299], [0.202, 4.908, 12.036], [5.066, 9.926, 14.797], [1.567, 2.522, 21.089]]}, "run_times": ["melt and quench of 2 cells with the learned potential PET-MAD, 64 runs (157 atoms): 2,016 to 4,639 s each on 4 vCPUs (AMD EPYC, Intel Xeon).", "r²SCAN relaxation, 127 runs (157 atoms): 111 to 1,214 s each on 16 vCPUs (AMD EPYC, Intel Xeon).", "HSE06 single point, 4 runs (157 atoms): 427 to 659 s each on 16 vCPUs (AMD EPYC)."]}